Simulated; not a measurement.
{"formula": "Rb2LiCoF6", "space_group": "Immm", "property": "refractive index and optical absorption", "method": {"name": "r²SCAN+U by independent particles, moved to HSE06's gap, without excitons, local fields, phonons or spin–orbit coupling", "program": "dft", "known_error": "We have no test on magnets, and in our tests on 54 other crystals with direct gaps over 1.2 eV, it missed the refractive index measured below the gap by 3% on average."}, "notes": ["In a magnet one shift for all transitions is crude, and those within an ion's own shell, which colour many such crystals, are missing.", "The onsets share the error of HSE06's gap. In our tests on 44 magnetic insulators of 3d metals, HSE06 missed the measured gap, mostly an edge of absorption, by 0.7 eV on average, and was usually too wide.", "The remaining notes are on the crystal's structure and ground state.", "In our tests on five chlorides and bromides, the gap in r²SCAN with a U was up to 1.5 eV too narrow. We have tested no fluoride, whose gap may be several eV too narrow.", "r²SCAN+U can choose the wrong magnetic order, or give one to a crystal that really has none.", "With a U, an order of the d orbitals can distort a crystal far more than it really does."], "caution": "The crystal's structure or ground state is in some doubt; see the notes after the results.", "structure": {"cell": {"a": 5.756, "b": 5.809, "c": 8.148}, "sites": [["Rb", "4i", 0, 0, 0.2512], ["Li", "2b", 0, 0.5, 0.5], ["Co", "2d", 0.5, 0, 0.5], ["F", "4j", 0.5, 0, 0.2587], ["F", "8n", 0.2328, 0.2631, 0]], "relaxed_in": "r²SCAN+U (U = 2.3 eV on Co)", "starting_structure": "a calculated one from the Materials Project"}, "values": {"refractive_index_at_long_wavelengths": 1.54, "electronic_permittivity": 2.37, "refractive_index_at_589_nm": 1.56, "refractive_index_at_589_nm_by_polarisation": {"along a": 1.57, "along b": 1.56, "along c": 1.54}, "abbe_number": 40, "onset_of_direct_absorption_at_1_per_μm_eV": 4.27, "onset_above_band_gap_eV": 0.21, "onset_of_direct_absorption_at_10_per_μm_eV": 5.09, "direct_absorption_at_589_nm_per_μm": 0, "efficiency_of_an_ideal_solar_cell_0.5_μm_thick_by_direct_absorption_percent": 0.0}, "ground_state": {"method": "r²SCAN+U", "program": "dft", "energy_above_hull_meV_per_atom": 8, "magnetic_order": "antiferromagnetic"}, "notes_on_the_results": {"notes": ["Every transition is moved up by 1.62 eV, which makes the least direct gap 4.06 eV, as in HSE06. That is also its band gap.", "The transition across r²SCAN+U's least direct gap is forbidden or nearly so: its Kane energy 2|p|²/m is under 0.01 eV. No transition at that point up to 3.0 eV higher has a mean Kane energy of 1 eV.", "The polarisations' onsets lie close together: their spread, from where one reaches 1 per μm to where all do, is 0.05 eV.", "Up to 11 eV, the mean ε₂, smoothed by 0.1 eV, has peaks of 2.0 at 5.3 eV, 0.74 at 6.2 eV, 1.7 at 7.8 eV and 0.80 at 8.7 eV.", "The remaining notes are on the crystal's structure and ground state.", "The crystal's structure is within 0.1 Å of space group Fm-3m.", "The crystal's relaxation began in space group Fm-3m with 10 atoms in the primitive cell, and didn't keep that symmetry.", "The crystal lies 8 meV per atom above another structure of this formula, one from our own calculations in space group P-1."]}, "run_times": {"this_property": ["HSE06 single point with band energies (20 atoms, 30 k-points, bands at 6 k-points, spin-polarised): 32 s on 16 vCPUs (AMD EPYC).", "r²SCAN+U single point with independent-particle optics (20 atoms, 150 k-points, 75-point k-mesh for the optics, 150 bands, k·p interpolation between the k-points, spin-polarised): 80 s on 16 vCPUs (Intel Xeon).", "r²SCAN+U single point with independent-particle optics (20 atoms, 150 k-points, 1 k-point for the optics, 39 empty bands, spin-polarised): 72 s on 16 vCPUs (Intel Xeon).", "Together these used 49 vCPU-minutes."]}}